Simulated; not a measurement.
{"formula": "La2SiO4I2", "space_group": "P-1", "property": "Bader charges", "method": {"name": "r²SCAN+rVV10, with Bader's analysis of the density", "program": "our DFT code", "known_error": "In our tests on over 100 crystals, our DFT code's and VASP's mean charges of an element differed by 0.01 e in the median, and by about 0.3 e at most, in perchlorates, where our DFT code's match a calculation with all the electrons."}, "notes": ["A Bader charge is not an oxidation state: in a salt it's usually smaller, and in an alloy it also counts how the atoms share the space.", "Our own script averages the atoms' charges, and gives any maximum of the density on a bond between two like atoms of a non-metal or metalloid to those atoms.", "The values leave out spin–orbit coupling.", "The remaining notes are on the crystal's structure and ground state.", "The gap in r²SCAN+rVV10 is typically 20 to 30% too narrow, by our tests.", "With spin–orbit coupling a gap in r²SCAN+rVV10 is usually too narrow, so it needn't be nearer the real one than the gap without."], "caution": "The crystal's structure or ground state is in some doubt; see the notes after the results.", "values": {"mean_charges_e": {"La": 2.16, "Si": 3.3, "O": -1.57, "I": -0.67}, "mean_basin_volumes_Å3": {"La": 20.0, "Si": 2.7, "O": 13.8, "I": 51.0}}, "structure": {"cell": {"a": 8.443, "b": 8.555, "c": 11.933, "alpha": 109.26, "beta": 99.2, "gamma": 90.04}, "sites": [["La", "2i", 0.1378, 0.2824, 0.309], ["La", "2i", 0.2141, 0.0694, 0.6309], ["La", "2i", 0.2765, 0.782, 0.3089], ["La", "2i", 0.3457, 0.5704, 0.6316], ["Si", "2i", 0.0552, 0.6963, 0.4767], ["Si", "2i", 0.4338, 0.1968, 0.477], ["O", "2i", 0.0548, 0.8556, 0.4303], ["O", "2i", 0.1244, 0.7639, 0.6222], ["O", "2i", 0.125, 0.3744, 0.5339], ["O", "2i", 0.183, 0.5776, 0.4064], ["O", "2i", 0.2741, 0.0779, 0.4074], ["O", "2i", 0.3905, 0.8732, 0.5332], ["O", "2i", 0.4132, 0.356, 0.4305], ["O", "2i", 0.4306, 0.2643, 0.6226], ["I", "2i", 0.0155, 0.0949, 0.8622], ["I", "2i", 0.1462, 0.5453, 0.8414], ["I", "2i", 0.3524, 0.4061, 0.1374], ["I", "2i", 0.49, 0.9579, 0.1606]], "relaxed_in": "r²SCAN+rVV10", "starting_structure": "a calculated one from the Materials Project"}, "ground_state": {"method": "r²SCAN+rVV10", "program": "our DFT code", "energy_above_hull_meV_per_atom": 7, "magnetic_order": "none"}, "notes_on_the_results": {"notes": ["The remaining notes are on the crystal's structure and ground state.", "The ground state's band edges weren't searched for again with spin–orbit coupling, so its gap with that may be too wide."]}, "run_times": {"this_property": ["Our DFT code, r²SCAN+rVV10 single point with Bader charges (36 atoms, 54 k-points): 60 s on 16 vCPUs (AMD EPYC)."]}}